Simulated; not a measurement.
{"fragment": "CHCO", "formula": "C2HO", "face": "Mo(321)", "about": "Part of a network of reactions for the thermal atomic layer deposition of Mo on itself. The slab was cut from the crystal at rev-vdW-DF2's lattice (a = 3.149 Å), and is 8.2 Å thick, with its lowest 45% of atoms held. It has narrow (110) terraces, between close-packed steps. In rev-vdW-DF2's tests of this slab with Cl, CO and an adatom, a finer k-mesh than the energies' moved an energy of adsorption by up to 0.02 eV (0.9%), a wider cell (where the site was the same) by 0.010 eV (0.5%), and more held layers by 0.007 eV (0.4%), where the percentages are of those energies' mean size.", "method": "Plane-wave PAW DFT. rev-vdW-DF2 made the structures and vibrations, from starts that learned potentials proposed, and r²SCAN+rVV10, optB88-vdW and RPBE are single points on those structures. optB88-vdW is close kin to rev-vdW-DF2, so their agreement shows little, and RPBE has no dispersion, so it binds large fragments too weakly. A star marks what is adsorbed. Each fragment is alone in its cell on a clean face, where a film that grows is crowded and rough. Energies are electronic, with no zero-point energy unless they say so. The slab is Mo66, with its lowest 30 atoms held, in a cell of 1.11 nm² by 22.5 Å, with a dipole correction. Its k-mesh is 2×2 shifted for structures and 3×3 for energies, which are extrapolated from a Gaussian smearing of 0.2 eV. Each energy had a search for lower electronic states. rev-vdW-DF2's also tested for a magnet, and the other methods have spin only where it found one. Free molecules and solids were relaxed in rev-vdW-DF2 too, in cells and meshes of their own, and each method has one cutoff for them and the slab. Atoms count as bonded within 1.22 times the sum of their covalent radii plus 0.1 Å, and hollows of different stacking aren't told apart. Wavenumbers are with the slab held still, so by the reduced mass the stretch of a bond to one of its atoms is too low, by up to about half where that atom is much the lighter.", "search": "The learned potential PET-MAD relaxed 112 starts, which were made by docking it at random sites. It then tried 64 changes to the lowest. Another learned potential relaxed 144 more starts. DFT relaxed 5 of the proposed structures.", "known_errors": ["Against 9 binding energies of H, O and small molecules on Ru, Rh and Ir, derived from measurements, the mean absolute error was 0.33 eV (29% of the mean size) in rev-vdW-DF2, 0.49 (43%) in r²SCAN+rVV10, 0.33 (29%) in optB88-vdW and 0.29 (25%) in RPBE. In rev-vdW-DF2, all of them were too strong. RPBE's error is mostly that of NH₃ and two alkanes, which it binds too weakly or not at all. In rev-vdW-DF2, 7 differences between them of over 0.2 eV (0.61 on average) were 25% off, and 100% had the right sign. So rev-vdW-DF2 missed our pass mark (0.2 eV and 25%, with differences under 50% off and 85% right in sign). Trends between faces are barely tested. No measured case had a halogen, a precursor or a large ligand, or was on Mo or a compound.", "A random 75 early fragments were searched again, about three times as hard and from another seed. In rev-vdW-DF2 that found a state over 0.1 eV lower (3% of a mean formation energy) in 6 of them, by at most 0.8 eV. The larger ones among them had had about 50 to 65 starts on PET-MAD, where later ones have 112."], "first_starts_that_became_something_else_on_PET-MAD": {"CHC* + O*": 2}, "formation_energy_eV": {"reaction": "2 CH4(g) + H2O(g) → CHCO* + 4.5 H2(g)", "rev-vdW-DF2": 0.94, "r²SCAN+rVV10": 1.14, "optB88-vdW": 1.0, "RPBE": 2.03, "range": "1.09 eV, 85% of their mean size (0.20 eV without RPBE)", "signs": "agree"}, "in_rev-vdW-DF2": {"bonded": "C to 3 Mo; C to 4 Mo; O to 1 Mo", "bonds_to_the_slab_Å": {"C1–Mo(s)": [2.16, 2.25, 2.3], "C3–Mo(s)": [2.28, 2.3, 2.4, 2.41], "O4–Mo(s)": [2.02]}, "own_bonds_Å": {"C1–H2": 1.1, "C1–C3": 1.44, "C3–O4": 1.36}, "bader_charge_e": -1.6, "bader_charges_e": {"C1": -0.67, "H2": 0.07, "C3": 0.05, "O4": -1.05}, "work_function_eV": {"clean": 4.45, "with_it": 4.53}, "d_band_centre_of_the_bonded_atoms_when_clean_eV": -0.21, "largest_move_of_a_slab_atom_Å": 0.1, "wavenumbers_cm-1": "175 279 334 355 409 472 601 762 912 1036 1142 2936", "poses_and_their_eV_above_it_on_the_structures_mesh": [["C to 3 Mo; C to 4 Mo; O to 1 Mo", 0.0], ["C to 3 Mo (×2); O to 2 Mo", 0.07], ["C to 2 Mo (×2); O to 2 Mo", 0.28], ["C to 3 Mo (×2); O to 1 Mo", 0.34], ["C to 3 Mo (×2); O to 2 Mo", 0.34]], "structure_Å": "C1 0.00 0.00 0.51; H2 -0.34 0.31 1.52; C3 0.32 -1.40 0.41; O4 0.01 -2.25 1.42; Mo(s) -1.06 -0.66 -1.41; Mo(s) -0.05 1.80 -0.69; Mo(s) 1.92 -0.14 -0.66; Mo(s) 0.99 -2.52 -1.46; Mo(s) -1.07 -3.33 0.09"}, "run_times": ["a search for a fragment's poses with the learned potential PET-MAD (70 atoms): 299 s on 16 vCPUs (AMD EPYC).", "relaxations with a learned potential, and not DFT (70 atoms): 16 s on one shared H100.", "rev-vdW-DF2 relaxation of a slab, 6 runs (66 to 70 atoms): 29 to 189 s each on 16 vCPUs (AMD EPYC, Intel Xeon).", "rev-vdW-DF2 single point on a slab, with a search for lower electronic states, 4 runs (66 to 70 atoms): 15 to 450 s each on 16 vCPUs (AMD EPYC, Intel Xeon).", "r²SCAN+rVV10 single point on a slab, with a search for lower electronic states, 2 runs (66 to 70 atoms): 109 to 130 s each on 16 vCPUs (AMD EPYC).", "optB88-vdW single point on a slab, with a search for lower electronic states, 2 runs (66 to 70 atoms): 31 to 104 s each on 16 vCPUs (AMD EPYC, Intel Xeon).", "RPBE single point on a slab, with a search for lower electronic states, 2 runs (66 to 70 atoms): 29 to 85 s each on 16 vCPUs (AMD EPYC).", "rev-vdW-DF2 force constants of an adsorbate by finite differences in the DFT code (70 atoms): 410 s on 16 vCPUs (AMD EPYC)."]}